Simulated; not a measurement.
{"molecule": "MoOClBr", "what": "How bromochlorooxomolybdenum ionises, takes up an electron and breaks into ions, in the gas", "formula": "BrClMoO", "about": "Each species is calculated as one molecule in vacuum, in its lowest form found. Molecules are chosen to fill series, and some have never been made.", "series": ["The ions of MoOClX, in the gas", "The ions of MoOₙClBr, in the gas", "Ions by the loss of O from MoOClX, in the gas", "Ions by the loss of Cl from MoOClX, in the gas", "Ions by the loss of Cl from MoOₙClBr, in the gas", "Ions by the loss of X from MoOClX, in the gas", "Ions by the loss of Br from MoOₙClBr, in the gas"], "method": {"program": "PySCF 2.15.1, with density fitting. Our own code converges most of its orbitals, by direct minimisation, moves the atoms, and does some of its sums in a faster order.", "structures": "Relaxed in ωB97X-D3(BJ) and def2-TZVP (def2-SVP on C and H past 12 atoms), with core potentials beyond Kr, and with diffuse s and p functions for an anion. Differences of its forces gave the harmonic vibrations. Hirshfeld's charges and spins rest on spherical, spin-restricted Hartree–Fock atoms in their ground configurations, with fractional fillings.", "search": "A neutral's shapes, conformers and spins were searched with the learned potential OrbMol-v2, and then with DFT. Each ion was relaxed in its likely spins, first in def2-SVP, from the neutral's structure, from forms that the potential proposed and, with up to 8 atoms, from stretched and bent ones. It's the lowest form that any start reached, even if its bonds changed. Other isomers weren't searched for, and may lie lower.", "energies": "Differences of single points on those structures, with all electrons and scalar relativity (X2C), in x2c-TZVPPall with diffuse s, p and d functions (on H, x2c-TZVPall with a diffuse s). Each electronic state is the lowest found in ωB97X-D3(BJ), and the other methods start from it. Open shells are unrestricted, and so is a singlet where that was found to lower it. The main method is ωB97M-V, whose VV10 term is added after convergence, and B2GP-PLYP is a double hybrid. Each species has the spin that is lowest in ωB97M-V, unless all three other functionals put another lower. PBE0, and r²SCAN more so, tend to spread a hole or an extra electron too widely, which makes such ions too stable. An anion counts only if it holds its electron, in ωB97M-V and at its own structure, since the energy of one that doesn't depends on the basis.", "CCSD(T)": "On BHandHLYP's determinant of the same state, in x2c-QZVPPall with diffuse s to f functions (on H, x2c-TZVPPall with diffuse s and p). The empty orbitals are cut to the natural ones with fillings over about 10⁻⁴, and MP2 adds the rest. The valence is correlated, with the outer core of groups 1 to 12 and the filled d shell of groups 13 and 14. It isn't extrapolated to a complete basis.", "shared_terms": "Every method's value includes the same spin–orbit shift, from two-component X2C with Boettger's screening, in a split-valence basis, with 30% exact and 70% non-collinear Slater exchange, whose spin part is scaled where a transition metal's spin would otherwise change. In tests that scaling itself lowered a state by up to 0.14 eV (2% of an ionisation energy), and which states had it isn't recorded. The shift can also miss much of a degenerate level's lowering, which matters most in small radicals of heavy metals. Adiabatic values and thresholds are for 0 K, with the same unscaled zero-point energies. Vertical ones have none. An affinity is positive where the anion lies below the neutral.", "neutrals_whose_search_was_refined_in_PBE0-D3(BJ)_in_dft": ["MoOBr", "MoOCl"]}, "checks_against_measurements": ["On 24 measured vertical ionisation energies of transition metals' compounds (d⁰ and d¹⁰ halides and oxides, metallocenes and two carbonyls), ωB97M-V is off by a mean of 0.22 eV (2.3%), which passes the limit of 5% that was set beforehand, as do its trends. It had no case like this one, so this counts as unchecked.", "On 23 measured adiabatic ionisation energies of transition metals' compounds (small oxides, carbonyls, Cp compounds and three monofluorides), ωB97M-V is off by a mean of 0.22 eV (2.9%), which passes the limit of 5% that was set beforehand, as do its trends. It had no case like this one, so this counts as unchecked.", "On 36 measured adiabatic electron affinities of transition metals' compounds (mostly oxides and carbonyls, with only two halides), ωB97M-V is off by a mean of 0.20 eV (9.8%), which passes the limit of 12% that was set beforehand, as do its trends. It had no case like this one, so this counts as unchecked.", "On 14 measured vertical detachment energies (two thirds of them of metal halides' closed-shell anions), ωB97M-V is off by a mean of 0.13 eV (2.7%), but that is too few to judge. It gave no value for 1 more. Its mean signed error is -2.0%, and its largest is 0.22 eV. Its differences between related molecules are 17% off, and 5 of the 5 that are clearly not zero have the right sign. The other methods' mean errors are PBE0-D3(BJ) 11.1% on 14, r²SCAN-D4 15.0% on 14, B2GP-PLYP-D3(BJ) 5.4% on 14, CCSD(T) 1.2% on 14.", "On 16 measured thresholds of dissociative ionisation (of halomethanes, three hydrides and three carbonyls), ωB97M-V is off by a mean of 0.25 eV (2.1%), which passes the limit of 3% that was set beforehand, as do its trends. It had no case like this one, so this counts as unchecked.", "Vertical affinities and the other thresholds have no check of their own."], "check_of_the_search": "120 of these molecules, of up to 25 atoms, were drawn at random and calculated again from other starts, with twice the search. Of 63 main-group ones, 59 kept their ionisation energies and adiabatic affinity within 0.05 eV (about 0.5% of an ionisation energy), and in 1 a value changed by over 0.2 eV or only one search found the ion. Of 57 with a transition metal, 54 kept their ionisation energies and adiabatic affinity within 0.05 eV (about 0.5% of an ionisation energy), and in none a value changed by over 0.2 eV or only one search found the ion.", "check_in_a_second_code": "Psi4 1.11 repeated ωB97M-V's single points for 56 small molecules drawn at random, from its own first guess and with no search for the electronic state. Of 99 adiabatic ionisation energies and affinities, 88 agree within 0.02 eV (about 0.2% of an ionisation energy, or 1% of an affinity), and 9 differ by over 0.1 eV. In 8 of those Psi4's total energies are the higher, as they would be if it stopped in a higher state. The median difference is 0.3 meV. ", "doubts": ["Some of these results are doubtful; see the notes after them."], "ionisation": {"vertical_ionisation_energy": {"eV": {"ωB97M-V": 9.53, "PBE0-D3(BJ)": 9.36, "r²SCAN-D4": 9.06, "B2GP-PLYP-D3(BJ)": 9.11, "CCSD(T)": 9.24}, "agreement": "They agree on its sign, and span 0.47 eV (5% of ωB97M-V's).", "of_which_eV": {"spin–orbit": -0.01}}, "adiabatic_ionisation_energy": {"eV": {"ωB97M-V": 9.24, "PBE0-D3(BJ)": 9.08, "r²SCAN-D4": 8.84, "B2GP-PLYP-D3(BJ)": 8.86, "CCSD(T)": 9.07}, "agreement": "They agree on its sign, and span 0.40 eV (4% of ωB97M-V's).", "of_which_eV": {"zero-point": 0.02, "spin–orbit": -0.01}}, "the_ion's_relaxation_from_the_neutral's_structure_in_ωB97M-V_eV": -0.31, "the_orbital_that_is_emptied_in_ωB97M-V": {"percent_on": {"Mo 4d": 62, "Br 4p": 21, "Cl 3p": 15}, "rms_radius_Å": 1.7, "without_that_electron_it_is_a": "doublet"}}, "attachment": {"vertical_electron_affinity": {"eV": {"ωB97M-V": 2.13, "PBE0-D3(BJ)": 1.91, "r²SCAN-D4": 1.83, "B2GP-PLYP-D3(BJ)": 1.98, "CCSD(T)": 2.06}, "agreement": "They agree on its sign, and span 0.30 eV (14% of ωB97M-V's).", "of_which_eV": {"spin–orbit": 0.0}}, "adiabatic_electron_affinity": {"eV": {"ωB97M-V": 2.25, "PBE0-D3(BJ)": 2.0, "r²SCAN-D4": 1.93, "B2GP-PLYP-D3(BJ)": 2.1, "CCSD(T)": 2.19}, "agreement": "They agree on its sign, and span 0.32 eV (14% of ωB97M-V's).", "of_which_eV": {"zero-point": 0.01, "spin–orbit": 0.01}}, "anion's_vertical_detachment_energy": {"eV": {"ωB97M-V": 2.32, "PBE0-D3(BJ)": 2.09, "r²SCAN-D4": 1.99, "B2GP-PLYP-D3(BJ)": 2.14, "CCSD(T)": 2.22}, "agreement": "They agree on its sign, and span 0.33 eV (14% of ωB97M-V's).", "of_which_eV": {"spin–orbit": 0.01}}, "the_ion's_relaxation_from_the_neutral's_structure_in_ωB97M-V_eV": -0.11, "the_extra_electron's_orbital_in_the_relaxed_anion_in_ωB97M-V": {"percent_on": {"Mo 4d": 76, "Mo 5s": 19}, "rms_radius_Å": 1.5, "without_that_electron_it_is_a": "triplet"}}, "breaking": {"a_threshold_is": "The least energy that an electron has to bring, for two parts at rest in their lowest forms. An ion can appear later than that, since no barrier or rate of breaking is calculated, and attachment happens only at the molecule's resonances, which aren't calculated either. A negative threshold means that the step gives out energy. To break a bond into neutrals or an ion pair, an electron usually has to excite the molecule first, which can take several eV more than the energy given. Only the breaks that are listed were calculated, and another, such as one within a ligand or the loss of H2 or HX, may need less.", "breaks": [{"parts": [{"species": "MoClBr", "name": "bromochloromolybdenum", "spins": {"MoClBr": "quintet", "MoClBr⁺": "quartet", "MoClBr⁻": "sextet"}, "in_ωB97M-V_eV": {"adiabatic ionisation energy": 8.61, "adiabatic electron affinity": 2.47}}, {"species": "O", "name": "oxygen atom", "spins": {"O": "triplet", "O⁺": "quartet", "O⁻": "doublet"}, "in_ωB97M-V_eV": {"adiabatic ionisation energy": 13.79, "adiabatic electron affinity": 1.47}}], "thresholds": [{"bond dissociation energy at 0 K": "MoOClBr → MoClBr + O", "eV": {"ωB97M-V": 6.51, "PBE0-D3(BJ)": 6.43, "r²SCAN-D4": 6.76, "B2GP-PLYP-D3(BJ)": 6.89, "CCSD(T)": 6.79}, "agreement": "They agree on its sign, and span 0.46 eV (7% of ωB97M-V's).", "of_which_eV": {"zero-point": -0.09, "spin–orbit": 0.0}}, {"dissociative ionisation": "e⁻ + MoOClBr → MoClBr⁺ + O + 2 e⁻", "eV": {"ωB97M-V": 15.12, "PBE0-D3(BJ)": 14.95, "r²SCAN-D4": 15.17, "B2GP-PLYP-D3(BJ)": 15.32, "CCSD(T)": 15.3}, "agreement": "They agree on its sign, and span 0.37 eV (2% of ωB97M-V's).", "of_which_eV": {"zero-point": -0.08, "spin–orbit": -0.01}, "dissociation_energy_of_MoOClBr⁺_into_these_in_ωB97M-V_eV": 5.89}, {"dissociative ionisation": "e⁻ + MoOClBr → MoClBr + O⁺ + 2 e⁻", "eV": {"ωB97M-V": 20.29, "PBE0-D3(BJ)": 20.26, "r²SCAN-D4": 20.45, "B2GP-PLYP-D3(BJ)": 20.54, "CCSD(T)": 20.29}, "agreement": "They agree on its sign, and span 0.28 eV (1% of ωB97M-V's).", "of_which_eV": {"zero-point": -0.09, "spin–orbit": 0.0}, "dissociation_energy_of_MoOClBr⁺_into_these_in_ωB97M-V_eV": 11.06}, {"dissociative attachment": "e⁻ + MoOClBr → MoClBr⁻ + O", "eV": {"ωB97M-V": 4.04, "PBE0-D3(BJ)": 3.94, "r²SCAN-D4": 4.33, "B2GP-PLYP-D3(BJ)": 4.43, "CCSD(T)": 4.22}, "agreement": "They agree on its sign, and span 0.49 eV (12% of ωB97M-V's).", "of_which_eV": {"zero-point": -0.1, "spin–orbit": 0.01}, "dissociation_energy_of_MoOClBr⁻_into_these_in_ωB97M-V_eV": 6.29}, {"dissociative attachment": "e⁻ + MoOClBr → MoClBr + O⁻", "eV": {"ωB97M-V": 5.04, "PBE0-D3(BJ)": 5.06, "r²SCAN-D4": 5.27, "B2GP-PLYP-D3(BJ)": 5.52, "CCSD(T)": 5.39}, "agreement": "They agree on its sign, and span 0.48 eV (10% of ωB97M-V's).", "of_which_eV": {"zero-point": -0.09, "spin–orbit": 0.0}, "dissociation_energy_of_MoOClBr⁻_into_these_in_ωB97M-V_eV": 7.29}, {"ion pair": "e⁻ + MoOClBr → MoClBr⁺ + O⁻ + e⁻", "eV": {"ωB97M-V": 13.65, "PBE0-D3(BJ)": 13.59, "r²SCAN-D4": 13.68, "B2GP-PLYP-D3(BJ)": 13.95, "CCSD(T)": 13.91}, "agreement": "They agree on its sign, and span 0.36 eV (3% of ωB97M-V's).", "of_which_eV": {"zero-point": -0.08, "spin–orbit": -0.01}}]}, {"parts": [{"species": "MoOBr", "name": "bromooxomolybdenum", "spins": {"MoOBr": "quartet", "MoOBr⁺": "triplet", "MoOBr⁻": "triplet"}, "in_ωB97M-V_eV": {"adiabatic ionisation energy": 8.17, "adiabatic electron affinity": 1.56}}, {"species": "Cl", "name": "chlorine atom", "spins": {"Cl": "doublet", "Cl⁺": "triplet", "Cl⁻": "singlet"}, "in_ωB97M-V_eV": {"adiabatic ionisation energy": 12.99, "adiabatic electron affinity": 3.59}}], "thresholds": [{"bond dissociation energy at 0 K": "MoOClBr → MoOBr + Cl", "eV": {"ωB97M-V": 4.42, "PBE0-D3(BJ)": 4.39, "r²SCAN-D4": 4.46, "B2GP-PLYP-D3(BJ)": 4.46, "CCSD(T)": 4.36}, "agreement": "They agree on its sign, and span 0.10 eV (2% of ωB97M-V's).", "of_which_eV": {"zero-point": -0.05, "spin–orbit": -0.04}}, {"dissociative ionisation": "e⁻ + MoOClBr → MoOBr⁺ + Cl + 2 e⁻", "eV": {"ωB97M-V": 12.58, "PBE0-D3(BJ)": 12.6, "r²SCAN-D4": 12.7, "B2GP-PLYP-D3(BJ)": 12.54, "CCSD(T)": 12.59}, "agreement": "They agree on its sign, and span 0.16 eV (1% of ωB97M-V's).", "of_which_eV": {"zero-point": -0.03, "spin–orbit": -0.04}, "dissociation_energy_of_MoOClBr⁺_into_these_in_ωB97M-V_eV": 3.35}, {"dissociative ionisation": "e⁻ + MoOClBr → MoOBr + Cl⁺ + 2 e⁻", "eV": {"ωB97M-V": 17.4, "PBE0-D3(BJ)": 17.36, "r²SCAN-D4": 17.49, "B2GP-PLYP-D3(BJ)": 17.35, "CCSD(T)": 17.27}, "agreement": "They agree on its sign, and span 0.22 eV (1% of ωB97M-V's).", "of_which_eV": {"zero-point": -0.05, "spin–orbit": -0.01}, "dissociation_energy_of_MoOClBr⁺_into_these_in_ωB97M-V_eV": 8.17}, {"dissociative attachment": "e⁻ + MoOClBr → MoOBr⁻ + Cl", "eV": {"ωB97M-V": 2.86, "PBE0-D3(BJ)": 3.06, "r²SCAN-D4": 3.16, "B2GP-PLYP-D3(BJ)": 2.97, "CCSD(T)": 2.82}, "agreement": "They agree on its sign, and span 0.34 eV (12% of ωB97M-V's).", "of_which_eV": {"zero-point": -0.05, "spin–orbit": -0.05}, "dissociation_energy_of_MoOClBr⁻_into_these_in_ωB97M-V_eV": 5.11}, {"dissociative attachment": "e⁻ + MoOClBr → MoOBr + Cl⁻", "eV": {"ωB97M-V": 0.83, "PBE0-D3(BJ)": 0.87, "r²SCAN-D4": 0.89, "B2GP-PLYP-D3(BJ)": 0.96, "CCSD(T)": 0.84}, "agreement": "They agree on its sign, and span 0.13 eV (16% of ωB97M-V's).", "of_which_eV": {"zero-point": -0.05, "spin–orbit": 0.0}, "dissociation_energy_of_MoOClBr⁻_into_these_in_ωB97M-V_eV": 3.09}, {"ion pair": "e⁻ + MoOClBr → MoOBr⁺ + Cl⁻ + e⁻", "eV": {"ωB97M-V": 9.0, "PBE0-D3(BJ)": 9.08, "r²SCAN-D4": 9.13, "B2GP-PLYP-D3(BJ)": 9.03, "CCSD(T)": 9.07}, "agreement": "They agree on its sign, and span 0.13 eV (1% of ωB97M-V's).", "of_which_eV": {"zero-point": -0.03, "spin–orbit": 0.0}}]}, {"parts": [{"species": "MoOCl", "name": "chlorooxomolybdenum", "spins": {"MoOCl": "quartet", "MoOCl⁺": "triplet", "MoOCl⁻": "triplet"}, "in_ωB97M-V_eV": {"adiabatic ionisation energy": 8.26, "adiabatic electron affinity": 1.53}}, {"species": "Br", "name": "bromine atom", "spins": {"Br": "doublet", "Br⁺": "triplet", "Br⁻": "singlet"}, "in_ωB97M-V_eV": {"adiabatic ionisation energy": 11.71, "adiabatic electron affinity": 3.23}}], "thresholds": [{"bond dissociation energy at 0 K": "MoOClBr → MoOCl + Br", "eV": {"ωB97M-V": 3.71, "PBE0-D3(BJ)": 3.79, "r²SCAN-D4": 3.86, "B2GP-PLYP-D3(BJ)": 3.88, "CCSD(T)": 3.74}, "agreement": "They agree on its sign, and span 0.17 eV (5% of ωB97M-V's).", "of_which_eV": {"zero-point": -0.04, "spin–orbit": -0.15}}, {"dissociative ionisation": "e⁻ + MoOClBr → MoOCl⁺ + Br + 2 e⁻", "eV": {"ωB97M-V": 11.97, "PBE0-D3(BJ)": 12.12, "r²SCAN-D4": 12.23, "B2GP-PLYP-D3(BJ)": 12.09, "CCSD(T)": 12.08}, "agreement": "They agree on its sign, and span 0.26 eV (2% of ωB97M-V's).", "of_which_eV": {"zero-point": -0.03, "spin–orbit": -0.15}, "dissociation_energy_of_MoOClBr⁺_into_these_in_ωB97M-V_eV": 2.74}, {"dissociative ionisation": "e⁻ + MoOClBr → MoOCl + Br⁺ + 2 e⁻", "eV": {"ωB97M-V": 15.42, "PBE0-D3(BJ)": 15.54, "r²SCAN-D4": 15.68, "B2GP-PLYP-D3(BJ)": 15.55, "CCSD(T)": 15.41}, "agreement": "They agree on its sign, and span 0.27 eV (2% of ωB97M-V's).", "of_which_eV": {"zero-point": -0.04, "spin–orbit": -0.2}, "dissociation_energy_of_MoOClBr⁺_into_these_in_ωB97M-V_eV": 6.19}, {"dissociative attachment": "e⁻ + MoOClBr → MoOCl⁻ + Br", "eV": {"ωB97M-V": 2.19, "PBE0-D3(BJ)": 2.5, "r²SCAN-D4": 2.6, "B2GP-PLYP-D3(BJ)": 2.43, "CCSD(T)": 2.23}, "agreement": "They agree on its sign, and span 0.41 eV (19% of ωB97M-V's).", "of_which_eV": {"zero-point": -0.05, "spin–orbit": -0.16}, "dissociation_energy_of_MoOClBr⁻_into_these_in_ωB97M-V_eV": 4.44}, {"dissociative attachment": "e⁻ + MoOClBr → MoOCl + Br⁻", "eV": {"ωB97M-V": 0.48, "PBE0-D3(BJ)": 0.53, "r²SCAN-D4": 0.54, "B2GP-PLYP-D3(BJ)": 0.65, "CCSD(T)": 0.48}, "agreement": "They agree on its sign, and span 0.17 eV (35% of ωB97M-V's).", "of_which_eV": {"zero-point": -0.04, "spin–orbit": 0.01}, "dissociation_energy_of_MoOClBr⁻_into_these_in_ωB97M-V_eV": 2.74}, {"ion pair": "e⁻ + MoOClBr → MoOCl⁺ + Br⁻ + e⁻", "eV": {"ωB97M-V": 8.74, "PBE0-D3(BJ)": 8.85, "r²SCAN-D4": 8.9, "B2GP-PLYP-D3(BJ)": 8.86, "CCSD(T)": 8.82}, "agreement": "They agree on its sign, and span 0.16 eV (2% of ωB97M-V's).", "of_which_eV": {"zero-point": -0.03, "spin–orbit": 0.01}}]}], "notes": ["In ωB97M-V the lowest dissociative ionisation here is e⁻ + MoOClBr → MoOCl⁺ + Br + 2 e⁻, at 11.97 eV. It's the lowest in the other methods too.", "In ωB97M-V the lowest dissociative attachment here is e⁻ + MoOClBr → MoOCl + Br⁻, at 0.48 eV. It's the lowest in the other methods too."]}, "structures": [{"species": "MoOClBr", "spin": "triplet", "⟨S²⟩_in_ωB97M-V": 2.01, "spins_relaxed": ["singlet", "triplet"], "electronic_energies_of_other_low_spins_over_this_one_eV": {"singlet": {"ωB97M-V": 0.27, "PBE0-D3(BJ)": 0.29, "r²SCAN-D4": 0.18, "B2GP-PLYP-D3(BJ)": 0.26, "note": "This is a mixture of spins (⟨S²⟩ is 0.90 in ωB97M-V), so the pure singlet's gap may differ much. It's probably about twice as large."}}, "starts_relaxed": {"by the learned potential": 34, "by DFT": 10}, "in_ωB97X-D3(BJ)": {"parts": [{"part": "Mo", "count": 1, "Hirshfeld_charge_e": 0.7, "Hirshfeld_spin": 1.85}, {"part": "O", "count": 1, "distances_Å": {"Mo–O": 1.638}, "Hirshfeld_charge_e": -0.29, "Hirshfeld_spin": -0.06}, {"part": "Cl", "count": 1, "distances_Å": {"Mo–Cl": 2.268}, "Hirshfeld_charge_e": -0.22, "Hirshfeld_spin": 0.1}, {"part": "Br", "count": 1, "distances_Å": {"Mo–Br": 2.409}, "Hirshfeld_charge_e": -0.2, "Hirshfeld_spin": 0.1}], "angles_degrees": {"Br–Mo–Cl": [120], "Br–Mo–O": [119], "Cl–Mo–O": [121]}, "zero_point_energy_eV": 0.138, "harmonic_wavenumbers_cm⁻¹": "87 109 186 306 431 1112", "atoms_Å": "Mo 0.000 0.000 0.000; O 0.385 -1.589 0.097; Cl -2.048 0.653 -0.723; Br 1.638 1.649 0.630"}}, {"species": "MoOClBr⁺", "spin": "doublet", "⟨S²⟩_in_ωB97M-V": 0.76, "spins_relaxed": ["doublet", "quartet"], "starts_relaxed": {"by the learned potential": 26, "by DFT": 10}, "in_ωB97X-D3(BJ)": {"parts": [{"part": "Mo", "count": 1, "Hirshfeld_charge_e": 1.0, "Hirshfeld_spin": 0.91}, {"part": "O", "count": 1, "distances_Å": {"Mo–O": 1.617}, "Hirshfeld_charge_e": -0.15, "Hirshfeld_spin": -0.03}, {"part": "Cl", "count": 1, "distances_Å": {"Mo–Cl": 2.169}, "Hirshfeld_charge_e": 0.04, "Hirshfeld_spin": 0.06}, {"part": "Br", "count": 1, "distances_Å": {"Mo–Br": 2.303}, "Hirshfeld_charge_e": 0.12, "Hirshfeld_spin": 0.05}], "angles_degrees": {"Br–Mo–Cl": [114], "Br–Mo–O": [111], "Cl–Mo–O": [111]}, "zero_point_energy_eV": 0.156, "harmonic_wavenumbers_cm⁻¹": "86 157 238 368 506 1162", "atoms_Å": "Mo 0.000 0.000 0.000; O 0.518 -1.505 -0.285; Cl -1.665 0.521 -1.289; Br 1.752 1.491 -0.093"}}, {"species": "MoOClBr⁻", "spin": "doublet", "⟨S²⟩_in_ωB97M-V": 0.76, "spins_relaxed": ["doublet", "quartet"], "electronic_energies_of_other_low_spins_over_this_one_eV": {"quartet": {"ωB97M-V": 0.29, "PBE0-D3(BJ)": 0.1, "r²SCAN-D4": 0.09, "B2GP-PLYP-D3(BJ)": 0.32}}, "starts_relaxed": {"by the learned potential": 44, "by DFT": 18}, "in_ωB97X-D3(BJ)": {"parts": [{"part": "Mo", "count": 1, "Hirshfeld_charge_e": 0.21, "Hirshfeld_spin": 0.92}, {"part": "O", "count": 1, "distances_Å": {"Mo–O": 1.657}, "Hirshfeld_charge_e": -0.42, "Hirshfeld_spin": -0.03}, {"part": "Cl", "count": 1, "distances_Å": {"Mo–Cl": 2.341}, "Hirshfeld_charge_e": -0.39, "Hirshfeld_spin": 0.05}, {"part": "Br", "count": 1, "distances_Å": {"Mo–Br": 2.484}, "Hirshfeld_charge_e": -0.4, "Hirshfeld_spin": 0.06}], "angles_degrees": {"Br–Mo–Cl": [123], "Br–Mo–O": [118], "Cl–Mo–O": [120]}, "zero_point_energy_eV": 0.128, "harmonic_wavenumbers_cm⁻¹": "78 131 176 254 360 1064", "atoms_Å": "Mo 0.000 0.000 0.000; O 0.468 -1.578 -0.186; Cl -2.181 0.637 -0.565; Br 1.677 1.607 0.880"}}], "notes_on_the_results": {"doubts": ["ωB97M-V is 0.35 eV from CCSD(T) for e⁻ + MoOClBr → MoClBr + O⁻, so the main value is unsure.", "CCSD(T) is unsure, since its triples move it by 0.84 eV for e⁻ + MoOClBr → MoClBr⁻ + O (and over 0.6 eV for 2 more thresholds).", "The methods disagree on the spin of MoOBr⁻: the quintet is lower in PBE0-D3(BJ) and r²SCAN-D4, by up to 0.18 eV. The relaxed MoOBr⁻ is taken as the triplet in every method.", "The methods disagree on the spin of MoOCl⁻: the quintet is lower in PBE0-D3(BJ) and r²SCAN-D4, by up to 0.12 eV. The relaxed MoOCl⁻ is taken as the triplet in every method."]}, "run_times": ["search over shapes, conformers and spins, with the learned potential OrbMol-v2, 2 runs (3 to 4 atoms): 12 to 17 s each on 4 vCPUs (AMD EPYC).", "ωB97X-D3(BJ) relaxations of a neutral species, with its vibrations, and its single points in four functionals and with spin–orbit coupling, and its ions at that structure, its Hartree–Fock orbitals and its dipole in small fields, in PySCF, 7 runs (1 to 4 atoms): 18 to 1,383 s each on 4 vCPUs (AMD EPYC).", "CCSD(T) in a quadruple-zeta basis, in PySCF, 6 runs (4 atoms): 396 to 1,660 s each on 16 vCPUs (AMD EPYC, Intel Xeon).", "search over the ions' shapes, conformers and spins, with the learned potential OrbMol-v2, 4 runs (3 to 4 atoms): 22 to 36 s each on 4 vCPUs (AMD EPYC, Intel Xeon).", "ωB97X-D3(BJ) relaxations of a cation, with its vibrations, and its single points in four functionals and with spin–orbit coupling, in PySCF, 7 runs (1 to 4 atoms): 7 to 668 s each on 4 vCPUs (AMD EPYC, Intel Xeon).", "ωB97X-D3(BJ) relaxations of an anion, with its vibrations, and its single points in four functionals and with spin–orbit coupling, in PySCF, 7 runs (1 to 4 atoms): 10 to 2,647 s each on 4 vCPUs (AMD EPYC, Intel Xeon).", "CCSD(T) in a quadruple-zeta basis, in PySCF, 18 runs (3 atoms): 132 to 489 s each on 8 vCPUs (AMD EPYC, Intel Xeon).", "CCSD(T) in a quadruple-zeta basis, in PySCF, 9 runs (1 atoms): 5 to 16 s each on 4 vCPUs (AMD EPYC)."]}